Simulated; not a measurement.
{"formula": "Sr2AuAs2", "space_group": "C2/m", "property": "Bader charges", "method": {"name": "r²SCAN+rVV10, with Bader's analysis of the density", "program": "our DFT code", "known_error": "In our tests on over 100 crystals, our DFT code's and VASP's mean charges of an element differed by 0.01 e in the median, and by about 0.3 e at most, in perchlorates, where our DFT code's match a calculation with all the electrons."}, "notes": ["Sites are numbered by element in the order of the structure's list, and are given only where an element's atoms differ by 0.05 e or more.", "A Bader charge is not an oxidation state: in a salt it's usually smaller, and in an alloy it also counts how the atoms share the space.", "Our own script averages the atoms' charges, and gives any maximum of the density on a bond between two like atoms of a non-metal or metalloid to those atoms.", "Electrons between the atoms, as in an electride, count as an atom's unless the density has a maximum there.", "The values leave out spin–orbit coupling."], "values": {"mean_charges_e": {"Sr": 1.42, "Au": -0.73, "As": -1.06}, "charges_of_unlike_sites_e": {"As1": -0.63, "As2": -1.48}, "mean_basin_volumes_Å3": {"Sr": 19.6, "Au": 27.9, "As": 32.0}}, "structure": {"cell": {"a": 11.545, "b": 4.409, "c": 11.114, "beta": 112.04}, "sites": [["Sr", "4i", 0.0832, 0, 0.4033], ["Sr", "4i", 0.3036, 0, 0.85], ["Au", "4i", 0.4256, 0, 0.1843], ["As", "4i", 0.0562, 0, 0.9237], ["As", "4i", 0.3349, 0, 0.3631]], "relaxed_in": "r²SCAN+rVV10", "starting_structure": "a calculated one from the Alexandria database"}, "ground_state": {"method": "r²SCAN+rVV10", "program": "our DFT code", "energy_above_hull_meV_per_atom": 80, "magnetic_order": "none"}, "run_times": {"this_property": ["Our DFT code, r²SCAN+rVV10 single point with Bader charges (10 atoms, 400 k-points): 14 s on 16 vCPUs (AMD EPYC)."]}}